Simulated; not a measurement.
{"formula": "Mg4ZnIn4", "space_group": "I4/mmm", "property": "Bader charges", "method": {"name": "r²SCAN, with Bader's analysis of the density", "program": "our DFT code", "known_error": "In our tests on over 100 crystals, our DFT code's and VASP's mean charges of an element differed by 0.01 e in the median, and by about 0.3 e at most, in perchlorates, where our DFT code's match a calculation with all the electrons."}, "notes": ["A Bader charge is not an oxidation state: in a salt it's usually smaller, and in an alloy it also counts how the atoms share the space.", "Our own script averages the atoms' charges, and gives any maximum of the density on a bond between two like atoms of a non-metal or metalloid to those atoms.", "Electrons between the atoms, as in an electride, count as an atom's unless the density has a maximum there."], "values": {"mean_charges_e": {"Mg": 1.38, "Zn": -1.05, "In": -1.12}, "mean_basin_volumes_Å3": {"Mg": 8.4, "Zn": 27.6, "In": 34.5}}, "structure": {"cell": {"a": 9.513, "c": 4.399}, "sites": [["Mg", "8h", 0.3385, 0.3385, 0], ["Zn", "2a", 0, 0, 0], ["In", "8i", 0.3215, 0, 0]], "relaxed_in": "r²SCAN", "starting_structure": "a calculated one from the Alexandria database"}, "ground_state": {"method": "r²SCAN", "program": "our DFT code", "energy_above_hull_meV_per_atom": 71, "magnetic_order": "none"}, "run_times": {"this_property": ["Our DFT code, r²SCAN single point with Bader charges (9 atoms, 648 k-points): 30 s on 4 vCPUs (AMD EPYC)."]}}